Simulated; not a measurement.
{"material": "amorphous Si₈₀Mg₂₀ oxynitride with 80% N", "nominal_atomic_percent": {"Mg": 8.75, "N": 45.0, "O": 11.25, "Si": 35.0}, "how_its_cells_were_made": "The learned potential PET-MAD-S 1.6 cooled 6 melts of about 100 atoms (starting temperature 3600 to 4200 K) at 79 to 91 K/ps, with its pressure corrected to DFT's, to 45% of their starting temperature, and then to 300 K in a few ps. VASP, in r²SCAN+rVV10 without spin, then relaxed each glass's atoms and volume at 0 K. Springs kept the hot anions from pairing. So fast a quench leaves more disorder than a real glass has, and the composition may really crystallise or unmix.", "cells": 6, "density": {"method": "The volume that VASP's r²SCAN+rVV10 gave after the learned potential's quench.", "known_error": "It was 4% from the measured density (root mean square) in 45 oxide glasses and dense films.", "g_per_cm3": 2.96}, "thermal_conductivity": {"method": "Calculated by the harmonic theory of Allen and Feldman, in r²SCAN+rVV10 without spin, by our plane-wave PAW DFT code. That relaxed each cell's atoms again at its volume, to 0.003 eV/Å, and found its force constants by perturbation theory, at 500 eV and Γ. They were interpolated to 4×4×4 wavevectors, with the long-ranged forces of the Born charges. A mode's diffusivity sums its couplings to the others by the heat flux, and we gave that sum's delta function a Gaussian's standard deviation of 1.6 to 1.8 meV, which is four spacings of the lower half of the modes. The modes have Bose–Einstein statistics, and the structure is frozen at every temperature. Anharmonicity, the long free paths of sound waves, any electrons' heat and a film's interfaces are left out.", "known_error": "It usually reads low, and it failed its check on films. For about 55 bulk oxide glasses at room temperature, it gave a median 0.8 of the measured value, and 0.65 to 1.1 for eight in ten. About a quarter of those were measured as diffusivities, which we multiplied by our own heat capacities. For 19 oxide and nitride films the median was 0.8 too, but that range was 0.5 to 1.6, and it predicted the changes between one laboratory's films no better than assuming none. In–Zn and In–Ga–Zn oxides read 0.45 to 0.75, and no oxide of Hf or Zr could be checked. Other temperatures are nearly unchecked, and the cold values can be much lower still, as Si₃N₄'s was at 100 K.", "numerical_tests": "In tests on three to fourteen oxide cells each, other k-points, a higher cutoff or HSE06 moved the value at 300 K by under 2%. Twice the atoms moved Al₂O₃'s by 2%, and SiO₂'s by −1 ± 8%. VASP's force constants, with our own sum, agreed within 3% in two cells.", "cautions": ["Some of these results are doubtful; see the notes after them."], "at_300_k_w_per_m_k": 1.32, "its_standard_error_over_the_cells": 0.03, "by_cell_at_300_k_w_per_m_k": {"1": 1.33, "2": 1.38, "3": 1.23, "4": 1.4, "5": 1.32, "6": 1.3}, "thermal_diffusivity_at_300_k_mm2_per_s": 0.619, "by_temperature_w_per_m_k": {"100 K": 0.496, "150 K": 0.797, "200 K": 1.03, "250 K": 1.2, "300 K": 1.32, "400 K": 1.49, "500 K": 1.6, "600 K": 1.66}, "notes_on_the_results": {"cautions": ["In cells 1, 2, 4, 5 and 6, halving or doubling the Gaussian changes the value at 100 K by 11 to 17%."]}}, "minimum_thermal_conductivity": {"method": "Cahill and Pohl's formula, for comparison, with the speeds of sound from Voigt's averages of VASP's r²SCAN+rVV10 elastic constants. For those a learned potential proposed how the ions follow a strain.", "known_error": "For about 75 oxides and nitrides, the value at 300 K was a median 1.0 times the measured one, and 0.7 to 1.6 for eight in ten. Such cells' Young's moduli average about a fifth under the measured ones, so the speeds are probably a tenth low.", "longitudinal_and_transverse_speeds_km_per_s": [9.05, 5.28], "at_300_k_w_per_m_k": 1.5, "at_high_temperature_w_per_m_k": 2.2}, "thermodynamics": {"method": "Our harmonic sums over the same r²SCAN+rVV10 modes of our DFT code, at constant volume.", "known_error": "They weren't checked against measurements. They leave out anharmonicity, expansion, the glass transition and the configurational entropy.", "heat_capacity_j_per_g_k": {"100 K": 0.192, "150 K": 0.35, "200 K": 0.495, "250 K": 0.62, "300 K": 0.724, "400 K": 0.877, "500 K": 0.978, "600 K": 1.04}, "vibrational_entropy_at_300_k_j_per_k_and_mole_of_atoms": 11.4, "zero_point_energy_mev_per_atom": 105.0}, "vibrations": {"method": "Our sums over the same harmonic r²SCAN+rVV10 modes and Allen–Feldman diffusivities of our DFT code, with the cells pooled. A participation ratio is 1 where all atoms share a mode's energy equally.", "known_error": "They weren't checked against measurements. In four cells of various glasses, VASP's wavenumbers agreed within about 5 cm⁻¹ (root mean square). So small a cell describes the lowest band poorly, and overstates a localised mode's participation ratio.", "columns": ["per cent of the modes", "their mean diffusivity in mm²/s", "per cent of the conductivity at 300 K", "their mean participation ratio at Γ", "per cent of the infrared intensity at Γ, by the Born charges of every cell"], "by_wavenumber_per_cm": {"0 to 100": [1.5, 1.843, 7.6, 0.12, 0.2], "100 to 200": [8.8, 0.871, 20.3, 0.36, 1.2], "200 to 300": [12.3, 0.744, 22.6, 0.44, 2.1], "300 to 400": [13.7, 0.693, 21.0, 0.49, 3.8], "400 to 500": [12.4, 0.553, 13.2, 0.47, 6.8], "500 to 600": [9.3, 0.423, 6.4, 0.42, 7.7], "600 to 700": [8.4, 0.315, 3.5, 0.34, 8.6], "700 to 800": [8.3, 0.218, 1.9, 0.28, 13.9], "800 to 900": [7.9, 0.221, 1.4, 0.23, 22.3], "900 to 1000": [7.3, 0.236, 1.1, 0.2, 17.3], "1000 to 1100": [5.7, 0.257, 0.7, 0.16, 10.0], "1100 to 1200": [3.6, 0.198, 0.3, 0.09, 5.0], "1200 to 1300": [0.7, 0.138, 0.0, 0.04, 1.2]}}, "dielectric_response": {"method": "Perturbation theory in r²SCAN+rVV10 by our DFT code, on a shifted 2×2×2 mesh, with the ions' part from the harmonic modes at Γ. One soft mode can dominate that part in a cell, so these are medians over every cell.", "known_error": "These weren't themselves checked against measurements. In 356 oxide cells both constants were a median 2% above those of a method in VASP, whose static constant erred by about 25% against measured oxides. That one was 1.6 to 1.8 times too high for five of nine films with much La or Zr, and only 0.4 to 0.6 of the four highest measured constants, those of Nb₂O₅, SrTa₂O₆, LaLuO₃ and a bismuth borate.", "electronic_dielectric_constant": 3.76, "static_dielectric_constant": 8.99, "mean_born_charges_e": {"Mg": 2.11, "N": -2.4, "O": -2.03, "Si": 3.21}}, "run_times": ["r²SCAN+rVV10 relaxation, perturbation theory with a field and Allen–Feldman sums in our DFT code, 6 runs (98 to 103 atoms): 321 to 395 s each on 16 vCPUs (AMD EPYC)."]}